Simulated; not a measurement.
{"formula": "GeO2", "space_group": "P4_12_12", "property": "lattice thermal conductivity", "of": {"temperature_K": 600}, "method": {"name": "the phonons' Boltzmann equation with three-phonon, four-phonon and isotope scattering, and wave-like tunnelling between branches, on forces from r²SCAN", "program": "The DFT code, phono3py 4.13 and FourPhonon 1.3, with our own scripts for the force constants", "known_error": "In our test of r²SCAN near 300 K on 7 crystals with such strongly damped phonons, it was typically a factor of 1.4 from the measured value, and mostly too low."}, "notes": ["The conductivity is a mean over directions, for the perfect lattice as it is at 0 K, whether or not that survives to this temperature.", "The force constants were fitted to the forces in 118 randomly displaced supercells, with Born charges found by perturbation theory with r²SCAN.", "The strongest bonds set the cubic forces' share, which says little of a loosely held atom.", "The carriers' medians are weighted by the heat that each mode carries, and that of the free path needn't be the product of the other two. These medians follow whichever modes still carry the heat, so more scattering can raise them.", "Branches are counted from the lowest at each wavevector.", "The phonons' mesh has 847 wavevectors, and a listed mode's share of the heat is that of all its equivalent wavevectors together. The modes nearest Γ also stand for the longer waves that the mesh misses, so their shares, and those of the lowest frequencies, depend on the mesh. The four-phonon rates are sampled at random, so the lifetime and share of a mode that is scattered mostly that way can be far off.", "Tunnelling between branches is in the conductivity, and is left out of the shares of the heat and of the medians.", "The grains' walls are taken to scatter every phonon. The values by axis within one grain have the bulk crystal's tunnelling.", "Wavevectors q are in the reciprocal axes of the conventional cell.", "The remaining notes are on the crystal's structure and ground state.", "The gap in r²SCAN is typically 20 to 30% too narrow, by our tests."], "caution": "Some of these results are doubtful; see the notes after them.", "values": {"conductivity_W_per_m_K": 2.9, "conductivity_by_axis_W_per_m_K": {"a": 2.4, "b": 2.4, "c": 3.7}, "isotopically_pure_conductivity_W_per_m_K": 2.9, "conductivity_in_100_nm_grains_W_per_m_K": 2.4, "conductivity_by_axis_within_one_100_nm_grain_W_per_m_K": {"a": 2.1, "b": 2.1, "c": 3.2}, "frequency_below_which_heat_is_carried_in_100_nm_grains_cm-1": {"50%": 73, "90%": 213}, "percent_of_heat_by_the_lowest_three_branches_in_100_nm_grains": 56, "lattice_thermal_diffusivity_mm2_per_s": 1.1, "isochoric_heat_capacity_MJ_per_m3_K": 2.51, "heat_carriers": {"median_free_path_nm": 4.8, "median_speed_km_per_s": 2.8, "median_lifetime_ps": 1.9, "percent_of_heat_capacity_that_carries_half_the_heat": 2.5}, "frequency_below_which_heat_is_carried_cm-1": {"50%": 59, "90%": 194}, "percent_of_heat_by_frequency_cm-1": {"0 to 50": 42, "50 to 100": 29, "100 to 150": 12, "150 to 200": 8, "200 to 250": 4, "250 to 300": 2, "over 300": 3}, "percent_of_heat_by_branch": {"1": 17, "2": 23, "3": 23, "4": 7, "5": 6, "6": 4, "7 to 36": 20}, "modes_that_carry_the_most_heat": [{"branch": 2, "at": "q = (1/11, 0, 0)", "equivalent_wavevectors": 4, "frequency_cm-1": 21, "speed_km_per_s": 3.4, "lifetime_ps": 48, "percent_of_heat": 4.8}, {"branch": 3, "at": "q = (0, 0, 1/7)", "equivalent_wavevectors": 2, "frequency_cm-1": 23, "speed_km_per_s": 3.5, "lifetime_ps": 52, "percent_of_heat": 3.1}, {"branch": 3, "at": "q = (1/11, 0, 1/7)", "equivalent_wavevectors": 8, "frequency_cm-1": 39, "speed_km_per_s": 4.3, "lifetime_ps": 8.8, "percent_of_heat": 2.6}, {"branch": 3, "at": "q = (1/11, 0, 0)", "equivalent_wavevectors": 4, "frequency_cm-1": 21, "speed_km_per_s": 3.5, "lifetime_ps": 20, "percent_of_heat": 2.1}, {"branch": 1, "at": "q = (1/11, 0, 0)", "equivalent_wavevectors": 4, "frequency_cm-1": 11, "speed_km_per_s": 1.8, "lifetime_ps": 75, "percent_of_heat": 2.0}, {"branch": 2, "at": "q = (1/11, 0, 1/7)", "equivalent_wavevectors": 8, "frequency_cm-1": 23, "speed_km_per_s": 2.6, "lifetime_ps": 18, "percent_of_heat": 1.9}, {"branch": 2, "at": "q = (0, 0, 1/7)", "equivalent_wavevectors": 2, "frequency_cm-1": 22, "speed_km_per_s": 3.0, "lifetime_ps": 38, "percent_of_heat": 1.7}, {"branch": 1, "at": "q = (1/11, 0, 1/7)", "equivalent_wavevectors": 8, "frequency_cm-1": 18, "speed_km_per_s": 2.0, "lifetime_ps": 23, "percent_of_heat": 1.5}], "heat_capacity_weighted_anharmonic_linewidth_percent_of_frequency": 4.9, "that_linewidth_without_four_phonon_scattering_percent": 2.8, "cubic_forces_at_classical_thermal_displacements_percent_of_harmonic": 21, "four_phonon_percent_of_heat_carrying_phonons_scattering": 49, "tunnelling_percent_of_conductivity": 21}, "structure": {"cell": {"a": 4.98, "c": 7.11}, "sites": [["Ge", "4a", 0.1742, 0.1742, 0], ["O", "8b", 0.1671, 0.7742, 0.4573]], "relaxed_in": "r²SCAN", "starting_structure": "a calculated one from the Materials Project"}, "ground_state": {"method": "r²SCAN", "program": "dft", "energy_above_hull_meV_per_atom": 72, "magnetic_order": "none"}, "notes_on_the_results": {"notes": ["The conductivity would be 90% higher without four-phonon scattering, and unchanged in the relaxation-time approximation.", "Our own correction for the longest sound waves, which phono3py's mesh samples poorly, gives 8% of the conductivity.", "Tunnelling isn't calculated again for the mean values without four-phonon scattering, with one isotope of each element and in grains, but is held at 0.59 W/(m K).", "By the fitted force constants, the lowest optical mode at Γ is 71 cm⁻¹, moving the atoms mostly perpendicular to c, with 59% of its kinetic energy on O and 41% on Ge; and the lowest mode of the waves that double the cell, at R, is 46 cm⁻¹, moving the atoms mostly perpendicular to c, with 56% of its kinetic energy on Ge and 44% on O.", "At 600 K its phonons are strongly damped. Heat then also shifts their frequencies, which is left out, and can change the value by a third or more.", "A separate calculation of its harmonic spectrum, by frozen waves, found no imaginary mode at its own wavevectors.", "The remaining notes are on the crystal's structure and ground state.", "The crystal lies 72 meV per atom above another structure of this formula, one from the Materials Project in space group P4_2/mnm."]}, "run_times": {"this_property": ["Drawing of randomly displaced supercells: 1 s on 4 vCPUs (AMD EPYC).", "r²SCAN single point, 78 runs: from 9 s (36 atoms, 6 k-points) to 33 s (48 atoms, 2×2×2 k-mesh) on 4 vCPUs (AMD EPYC), summing to 24 min.", "r²SCAN single point, 44 runs (60 atoms): from 7 s (6 k-points) to 19 s (2×2×2 k-mesh) on 16 vCPUs (AMD EPYC), summing to 8.1 min.", "r²SCAN DFPT permittivity and Born charges with their ground state (12 atoms, 64 k-points, further k-points of its own for the field's response): 9 s on 16 vCPUs (AMD EPYC).", "phono3py and FourPhonon, phonon Boltzmann transport with three-phonon scattering and randomly sampled four-phonon processes, after a fit of force constants to given forces (12 atoms, 847 three-phonon q-points): 4.0 min on 16 vCPUs (AMD EPYC).", "Together these used 4.8 vCPU-hours."]}}